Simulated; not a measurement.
{"formula": "CoCr2O4", "space_group": "Fd-3m", "property": "relaxed structure and ground state", "method": {"name": "r²SCAN+rVV10", "program": "dft", "in_general": "The crystal is relaxed with density functional theory in a plane-wave PAW code, using r²SCAN+rVV10, with spin. That is r²SCAN, a meta-GGA functional, with the nonlocal rVV10 term for dispersion forces. DFT starts from a learned potential's guess (PET-MAD or PET-OMat) where that lies near the starting structure, and from the starting structure too where the guess goes far. A few collinear magnetic orders are tried wherever a moment survives, and the relaxation keeps the starting symmetry unless such an order lowers it. All this is at 0 K, for perfectly ordered crystals, without zero-point energy, spin–orbit coupling or a Hubbard U."}, "values": {"volume_Å3_per_atom": 10.18, "density_g_per_cm3": 5.29, "formation_energy_eV_per_atom": -2.166, "cohesive_energy_eV_per_atom": 5.58, "band_gap_eV": 1.64, "least_direct_gap_eV": 1.66, "magnetic_order": "ferrimagnetic", "net_spin_moment_μB_per_formula_unit": 3.0, "largest_atomic_spin_moment_μB": 2.41}, "structure": {"origin_choice": 2, "cell": {"a": 8.292}, "sites": [["Co", "8a", 0.125, 0.125, 0.125], ["Cr", "16d", 0.5, 0.5, 0.5], ["O", "32e", 0.2613, 0.2613, 0.2613]], "relaxed_in": "r²SCAN+rVV10", "starting_structure": "a measured one from the Crystallography Open Database", "before_relaxation": {"space_group": "Fd-3m", "origin_choice": 2, "cell": {"a": 8.335}, "sites": [["Co", "8a", 0.125, 0.125, 0.125], ["Cr", "16d", 0.5, 0.5, 0.5], ["O", "32e", 0.261, 0.261, 0.261]]}}, "measured": ["Measured at an unlisted temperature: a = 8.335 Å (Polyhedron, 1986; COD 9013147). The relaxed volume is 1.5% smaller. In the measured cell, the relaxed fractional coordinates put every atom within 0.01 Å of its measured place."], "notes_on_the_results": {"notes": ["Relaxed CoCr₂O₄: space group Fd-3m, 14 atoms in the primitive cell, 10.18 Å³ per atom, 5.29 g/cm³", "Neighbours: Co has 4 O at 1.96 Å [CoO₄ tetrahedron]. Cr has 6 O at 1.98 Å [CrO₆ octahedron, angles 84 to 96°]. O has 1 Co at 1.96 Å and 3 Cr at 1.98 Å. The shortest Cr–Cr distance is 2.93 Å, Co–Cr 3.44 Å and Co–Co 3.59 Å.", "Formation energy: −2.166 eV per atom, from ferromagnetic fcc Co (space group Fm-3m, lower in r²SCAN+rVV10 than its usual form), antiferromagnetic bcc Cr (space group Im-3m) and O₂ molecules.", "Cohesive energy: 5.58 eV per atom, from free atoms. The elements' own are Co 4.99, Cr 3.75, O 2.85. The calculated values leave out spin–orbit coupling, which lowers the cohesive energy of this crystal by 0.02 eV per atom, to 5.56. That estimate has only the changes in the elements' own cohesive energies.", "Magnetism: ferrimagnetic, with a net moment of 3.00 μB per formula unit (μ₀M = 0.491 T). Spins are parallel out to 2.93 Å, and opposed in all of the Co–Cr pairs at 3.44 Å and in none of the Co–Co pairs at 3.59 Å. The moments within atomic spheres, whose radii are about 0.4 of each atom's shortest bond and so grow with it, are Co −2.38, Cr 2.41, O −0.03 μB.", "This is the lowest state found from 11 collinear starts. On the structure relaxed from parallel spins, rougher runs with fewer k-points give the states these energies in meV per Co or Cr atom, by the share of pairs that are opposed: this order (none of Cr–Cr at 2.94 Å, all of Co–Cr at 3.45 Å and none of Co–Co at 3.60 Å), −84; half of Cr–Cr at 2.94 Å, 3/4 of Co–Cr at 3.45 Å and none of Co–Co at 3.60 Å, −79; 2/3 of Cr–Cr at 2.94 Å, half of Co–Cr at 3.45 Å and half of Co–Co at 3.60 Å, −67; parallel, 0. With each relaxed and with the full k-points, this state lies 86 meV per Co or Cr atom below parallel spins. The list leaves out further states, from −66 up.", "Band gap (r²SCAN+rVV10): 1.64 eV, indirect, from a point near k = (0.81, 0.33, 0.05) to a point near k = (0.9, 0, 0). At their nearest, the two edges' k-points lie 0.27 Å⁻¹ apart. Both edges belong to the majority spin. The least direct gap within one spin is 1.66 eV, at a point near k = (0.9, 0, 0). Here k is in the reciprocal axes of the conventional cell."]}, "run_times": {"this_calculation": ["r²SCAN+rVV10 single point, 13 runs: from 9 s (14 atoms, 4×4×4 k-mesh, spin-polarised, light settings) to 83 s (28 atoms, 32 k-points, spin-polarised, light settings) on 4 vCPUs, summing to 5.4 min.", "r²SCAN+rVV10 single point, 2 runs (spin-polarised): 14 s (14 atoms, 7×7×7 k-mesh) and 19 s (28 atoms, 32 k-points, light settings) on 16 vCPUs (AMD EPYC).", "r²SCAN+rVV10 relaxation, 2 runs (14 atoms, 4×4×4 k-mesh, spin-polarised): 51 s (4 steps) and 58 s (5 steps) on 4 vCPUs (AMD EPYC).", "r²SCAN+rVV10 relaxation, 2 runs (spin-polarised): 23 s (14 atoms, 4×4×4 k-mesh, 5 steps) and 2.1 min (28 atoms, 36 k-points, 7 steps) on 16 vCPUs.", "r²SCAN+rVV10 single point with band energies, 2 runs (14 atoms, 7×7×7 k-mesh, spin-polarised): 9 s (bands at 34 k-points) and 9 s (bands at 20 k-points) on 16 vCPUs (AMD EPYC).", "r²SCAN+rVV10 single point with band energies (14 atoms, 7×7×7 k-mesh, bands at 6 k-points, spin-polarised): 24 s on 4 vCPUs (AMD EPYC).", "Together these used 83 vCPU-minutes."]}}